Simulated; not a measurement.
{"title": "Selective deposition: binding and first reactions of Ru(dmpd)₂ [bis(2,4-dimethylpentadienyl)ruthenium] on amorphous WO₃ with 4.1 OH per nm² (a model of tungsten's native oxide)", "notation": "A star marks what is bound to the surface. dmpd is 2,4-dimethylpentadienyl.", "series": [{"series": "Selective deposition: Ru(dmpd)₂ [bis(2,4-dimethylpentadienyl)ruthenium] on each surface", "what_changes": "the surface"}, {"series": "Selective deposition: each precursor on amorphous WO₃ with 4.1 OH per nm² (a model of tungsten's native oxide)", "what_changes": "the precursor"}], "method": {"slab": "The slab is a free film of fixed area, which a learned potential quenched from the melt, gave three split water molecules on top, and annealed. r²SCAN+rVV10 then relaxed it, and found no lower form in three anneals of 2 ps from 700 K. Its lower part is held, and its back is bare. For this record DFT relaxed all but the 41 held atoms of the slab's 105 (W₂₄H₆O₇₅), in a periodic cell of 13.00 by 13.00 Å at 120° (1.46 nm²) that is 35 Å high.", "dft": "Plane-wave PAW DFT, with a cutoff of 540 eV (around which the plane waves fade out), the Γ point alone, Gaussian smearing of 0.01 eV and a dipole correction. Each gas is one molecule in a box, at the same cutoff. Structures were converged on r²SCAN+rVV10's own forces, to 0.03 eV/Å unless a doubt says otherwise, by our optimiser, in which a learned potential only chooses the next point. Each energy is then a single point with a search for lower electronic states, magnetic ones included. The values in HSE06-D3(BJ), optB88-vdW and rev-vdW-DF2 are such single points on r²SCAN+rVV10's structures, and not those methods' own minima or saddles. ωB97M-V was run only where r²SCAN+rVV10 gives the slab a gap of over 1.2 eV in all the states concerned.", "search_for_poses": "Poses of the whole molecule were proposed by the learned potential PET-MAD-S 1.6.0 and another learned potential, from 240 starts and by brief heating. DFT relaxed 7 of the lowest. The bound state is the lowest that stayed whole, of those and of the reactions' own starts, and a lower one may exist.", "search_for_reactions": "The sorts of reaction were chosen by rule, from the molecule's groups and the face's sites. Each was searched with the potential PET-MAD (PET-MAD-S 1.6, learned from r²SCAN without spin), with D3(BJ) added, from many docked starts at a few sites of each kind and from the lowest poses, by climbing from half-made bonds and by driving them. A second search with a learned potential proposed further paths. DFT followed the likeliest paths of the likeliest sorts, going by their tops and by how firmly their products are held. A product is its own path's, where one was joined, and a lower one may lie at another site. A saddle has a negative curvature in DFT, and was followed down on both sides unless its outcome says otherwise. No barrier was searched for between the gas, the bound state and a path's own start. A lower path, or another reaction altogether, may exist.", "warnings": "The optimiser's points go through the program's interface for dynamics, which can warn of a trajectory's energy whenever the search jumps to an unrelated structure. A real change of electronic state at a given structure shows against its single point, and is then listed as a doubt.", "states": "All of these are r²SCAN+rVV10's, unless a key names another method. An atom's number is its place in the cell, and a bonded neighbour is any atom within about 1.3 times the sum of the covalent radii, which at a saddle can be a mere contact. Energies count from the surface before the step, with any arriving gas far away. An imaginary wavenumber is from DFT's curvature along a direction that the optimiser's model gave, so its size is a lower limit. Atoms' moments are Hirshfeld's. A slab's gap and edges are those of the whole thin slab at its k-points, surface states and underside included, so they aren't the material's own. Where a molecule has no bound empty level, its LUMO is a state of its box. The dipole is the whole cell's, and is positive where its positive end is on top. Lists of vibrations hold the other atoms still, and so can give a smaller imaginary one. Positions are those of the molecule and the atoms that hold it, with the vacuum along +z."}, "known_errors": ["This method's transition states missed our check against measurements: r²SCAN+rVV10 put 18 of 19, mostly of small molecules on silicon and metals, lower against the gas than experiments do, and was off by 0.38 eV on average (76% of their mean size, or 3.7 decades in a rate at 250 °C), and rev-vdW-DF2 by 0.30 eV (59%). A second check judged r²SCAN+rVV10's mean errors by pass marks that we fixed beforehand. Its measurements are mostly of small molecules, and its desorptions mostly of weakly bound ones, near 200 K. The 55 free-energy barriers to desorption from metals were 22% off, mostly too high, which passes, but is no better than guessing one value for all (rev-vdW-DF2 was 30% off, mostly too low, and misses). Without Au and Ag r²SCAN+rVV10's error is 32%, which would miss. The 31 on bare oxides and graphite were 18% off, which passes (rev-vdW-DF2 was 29% off, and misses). The 20 prefactors of desorption were 1.5 decades off, mostly too high, which only just passes, but is no better than guessing one value for all. The 16 free-energy barriers to a first reaction on metals were 26% off, mostly too low, which misses (rev-vdW-DF2 was 26% off, mostly too low, and misses). The 14 free-energy barriers to a layer's decomposition on metals were 51% off, mostly too high, which misses, and is no better than guessing one value for all (rev-vdW-DF2 was 50% off, and misses). The worst was four times too high, in a perfect layer that left its fragments no free site, and 3 more layers gave no value. The 10 chances that a precursor reacts at a collision were 4.2 decades off, too high in 8, which misses, and is no better than guessing one value for all (rev-vdW-DF2 was 4.0 decades off, too high in 8, and misses). About half of those references are our estimates from the dose that saturates a face, whereas the calculation is for its best site. The 12 chances that H₂ or CH₄ reacts at a collision with a metal were 1.6 decades off, too high in 12, which passes (rev-vdW-DF2 was 1.0 decades off, too high in 10, and passes). The 43 full layers' densities were 27% off, which misses. On metals the outcome was right for 42 of 43 molecules that react on heating, and 18 of 27 that leave whole, which misses. Another 5 of its slowest cases hadn't ended. No rate was checked for a precursor of Mo, Ru or Hf, on a native oxide, or for any precursor on a layer.", "In r²SCAN+rVV10, 39 bound states moved by 0.02 eV on average (1% of the binding), and by 0.2 eV at most. The tops of 34 fastest reactions moved by 0.11 eV (11% of the barrier): four were lower by 0.1 to 0.5 eV, and three were higher, the worst by 0.8 and 1.2 eV. Once a slower reaction's top fell by 0.5 eV, which made it the fastest. Both searches share their potentials and their rules for sites, so they can miss the same path.", "Outside the rates, energies are electronic ones, extrapolated to no smearing, with no zero-point, thermal or entropy terms and no spin–orbit coupling. They hold for this slab and coverage, and the slab's size wasn't varied for this case.", "The face is one ideal slab, without steps, defects or impurities other than any that its description names, and it carries one such molecule in each cell.", "These are calculated steps on ideal slabs, and no forecast of whether or where a film grows, even where the methods agree. A rule that we built on such steps called 22 of 50 published cases of selective deposition rightly (44%), where always saying “no selectivity” gets 25."], "doubts": ["This is one patch of 1.5 nm² of one glass, whose sites differ from each other and from other patches'. All of its W is W(VI), where a real native oxide has lower oxides and the metal beneath it, which can take or give electrons.", "Some of these results are doubtful; see the notes after them."], "binding": {"value": {"quantity": "adsorption energy, which is negative where it binds. With its sign turned it's the barrier to desorption, if none lies in the way of adsorption", "eV": {"r²SCAN+rVV10": -1.21, "HSE06-D3(BJ)": -1.24, "optB88-vdW": -1.35, "rev-vdW-DF2": -1.02}, "agreement": "The slab's 4 methods with dispersion agree on the sign, and span 0.33 eV, or 27% of r²SCAN+rVV10's value."}, "relaxed_poses_above_the_lowest_in_r²SCAN+rVV10_eV": "0.00, 0.14, 0.32, 0.33, 0.38, 0.75, 1.27 (it reacted). These are the relaxations' own energies, before any search for a lower magnetic state.", "shortest_distances_Å": {"its Ru to the face's H": 2.43}, "states": {"the surface alone": {"bonded_neighbours_Å": {"H102": "O56 0.98"}, "bader_charges_e": {"H102": 0.65}, "gap_eV": {"r²SCAN+rVV10": 2.83, "HSE06-D3(BJ)": 3.83}, "band_edges_from_the_vacuum_eV": {"r²SCAN+rVV10": {"highest_filled": -8.19, "lowest_empty": -5.36}, "HSE06-D3(BJ)": {"highest_filled": -8.97, "lowest_empty": -5.14}}, "dipole_e_Å": 0.36}, "the free molecule": {"bonded_neighbours_Å": {"Ru106": "10 C at 2.17 to 2.22", "C125": "H133 1.08, H132 1.09, C126 1.43, Ru106 2.17"}, "bader_charges_e": {"Ru106": 0.81, "C125": -0.12}, "homo_lumo_gap_eV": {"r²SCAN+rVV10": 3.61, "HSE06-D3(BJ)": 4.72}}, "the bound molecule": {"bonded_neighbours_Å": {"H102": "O56 1.00", "Ru106": "10 C at 2.17 to 2.23", "C125": "H133 1.08, H132 1.08, C126 1.43, Ru106 2.20"}, "bader_charges_e": {"H102": 0.62, "Ru106": 0.75, "C125": -0.17, "sum over the atoms from the gas": 0.14}, "gap_eV": {"r²SCAN+rVV10": 0.63, "HSE06-D3(BJ)": 1.57}, "dipole_e_Å": 1.24}}, "vibrations": {"method": "r²SCAN+rVV10, harmonic, with imaginary wavenumbers written as negative", "moving_atoms": "C14H22Ru", "zero_point_energy_less_the_reactants_eV": 0.06, "wavenumbers_per_cm": [3218, 3208, 3200, 3188, 3130, 3122, 3120, 3118, 3117, 3115, 3112, 3111, 3109, 3089, 3088, 3082, 3080, 3078, 3023, 3017, 3015, 3013, 1529, 1525, 1523, 1516, 1495, 1492, 1486, 1486, 1482, 1477, 1474, 1473, 1465, 1461, 1416, 1408, 1395, 1393, 1391, 1387, 1382, 1376, 1305, 1302, 1207, 1204, 1094, 1080, 1056, 1047, 1043, 1040, 1037, 1030, 1020, 1012, 1009, 1000, 993, 970, 941, 935, 930, 925, 890, 882, 879, 873, 834, 825, 800, 780, 617, 610, 577, 569, 540, 524, 454, 450, 444, 440, 419, 417, 400, 390, 368, 328, 324, 299, 253, 247, 245, 239, 206, 198, 195, 182, 168, 164, 147, 123, 79, 71, 57, 49, 47, 29, 23]}, "positions_Å": "O56 -2.81 3.71 16.53; H102 -2.33 4.26 17.22; Ru106 -1.51 5.62 19.06; C107 -0.02 6.96 18.12; C108 -0.56 7.58 19.29; C109 0.35 7.99 20.42; C110 -1.96 7.77 19.46; C111 -2.99 7.22 18.66; C112 -4.40 7.29 19.18; C113 -2.73 6.51 17.45; H114 1.04 6.74 18.18; H115 -0.34 7.29 17.14; H116 1.24 7.36 20.45; H117 0.68 9.02 20.26; H118 -0.15 7.94 21.39; H119 -2.27 8.20 20.41; H120 -4.98 6.43 18.83; H121 -4.87 8.19 18.76; H122 -4.45 7.36 20.26; H123 -2.09 6.94 16.69; H124 -3.59 6.00 17.05; C125 -0.61 3.69 18.53; C126 0.00 4.17 19.73; C127 1.49 4.36 19.79; C128 -0.77 4.54 20.86; C129 -2.19 4.68 20.90; C130 -2.79 5.40 22.08; C131 -3.02 4.24 19.83; H132 0.08 3.57 17.70; H133 -1.32 2.88 18.57; H134 1.96 3.41 20.05; H135 1.79 5.10 20.53; H136 1.89 4.65 18.81; H137 -0.23 4.98 21.69; H138 -3.72 5.89 21.80; H139 -2.11 6.13 22.51; H140 -3.03 4.67 22.86; H141 -2.90 3.26 19.38; H142 -4.06 4.57 19.87"}, "notes_on_the_binding": ["HSE06-D3(BJ)'s values are less sure, since the program warned of the surface alone and the bound molecule (dispersion reference change)."], "reactions": [{"sort": "exchange of its dmpd with the face's O–H", "equation": "O–H* + Ru(dmpd)₂ → O–Ru(dmpd)* + Hdmpd", "reacting_bonds": {"where_the_path's_search_began": "at an OH bonded to one W, with that group's own hydrogen", "bonds_to_form": ["H102–C113", "Ru106–O56"], "bonds_to_break": ["O56–H102"], "bonds_free_to_break_or_stay": ["Ru106–C107", "Ru106–C108", "Ru106–C110", "Ru106–C111", "Ru106–C113"]}, "outcome": "Two saddles were found on the path.", "doubts": ["Some of these results are doubtful; see the notes after them."], "values": [{"quantity": "barrier, from the bound molecule to the highest saddle", "eV": {"HSE06-D3(BJ)": 0.29, "optB88-vdW": 0.37, "rev-vdW-DF2": 0.31}}, {"quantity": "energy of the highest saddle, from the reactants apart", "eV": {"HSE06-D3(BJ)": -0.95, "optB88-vdW": -0.98, "rev-vdW-DF2": -0.71}}, {"quantity": "reaction energy with all the products on the surface, from the reactants apart", "eV": {"r²SCAN+rVV10": -1.38, "HSE06-D3(BJ)": -1.41, "optB88-vdW": -1.56, "rev-vdW-DF2": -1.16}, "agreement": "The slab's 4 methods with dispersion agree on the sign, and span 0.40 eV, or 29% of r²SCAN+rVV10's value."}, {"quantity": "reaction energy with the by-product in the gas, from the reactants apart"}, {"quantity": "desorption energy of the by-product, which includes the surface's relaxation afterwards, with no barrier searched for", "eV": {"r²SCAN+rVV10": 1.13, "HSE06-D3(BJ)": 1.03, "optB88-vdW": 1.14, "rev-vdW-DF2": 1.01}, "agreement": "The slab's 4 methods with dispersion agree on the sign, and span 0.13 eV, or 12% of r²SCAN+rVV10's value."}], "notes": ["HSE06-D3(BJ)'s values are less sure, since the program warned of the surface before the step, the path's start, saddle 1, intermediate 1, saddle 2, the path's end and the surface after the step (dispersion reference change)."], "states": [{"state": "the path's start", "is": "a minimum", "energy_eV": -1.06, "lengths_Å": {"H102–C113": 2.22, "Ru106–O56": 3.42, "O56–H102": 1.0, "Ru106–C107": 2.2, "Ru106–C108": 2.2, "Ru106–C110": 2.23, "Ru106–C111": 2.2, "Ru106–C113": 2.19}, "bonded_neighbours_Å": {"O56": "H102 1.00, W73 1.82", "H102": "O56 1.00", "Ru106": "10 C at 2.15 to 2.24", "C107": "H115 1.08, H114 1.09, C108 1.42, Ru106 2.20", "C108": "C107 1.42, C110 1.43, C109 1.50, Ru106 2.20", "C110": "H119 1.09, C111 1.42, C108 1.43, Ru106 2.23", "C111": "C110 1.42, C113 1.43, C112 1.50, Ru106 2.20", "C113": "H123 1.08, H124 1.09, C111 1.43, Ru106 2.19"}, "bader_charges_e": {"O56": -1.12, "H102": 0.63, "Ru106": 0.76, "C107": -0.12, "C108": -0.07, "C110": -0.1, "C111": -0.08, "C113": -0.16, "sum over the atoms from the gas": 0.14}, "gap_eV": {"r²SCAN+rVV10": 0.55, "HSE06-D3(BJ)": 1.46}, "dipole_e_Å": 1.23}, {"state": "saddle 1", "is": "a saddle", "lengths_Å": {"H102–C113": 1.62, "Ru106–O56": 3.14, "O56–H102": 1.31, "Ru106–C107": 2.21, "Ru106–C108": 2.22, "Ru106–C110": 2.24, "Ru106–C111": 2.19, "Ru106–C113": 2.21}, "angles_deg": {"O56–H102–C113": 128, "Ru106–C113–H102": 57, "H102–O56–Ru106": 15, "C107–Ru106–O56": 91, "C108–Ru106–O56": 124, "C110–Ru106–O56": 124, "C111–Ru106–O56": 93, "C113–Ru106–O56": 56}, "imaginary_wavenumber_per_cm": 1052, "bonded_neighbours_Å": {"O56": "W73 1.76", "H102": "Ru106 1.91", "Ru106": "H102 1.91, 10 C at 2.15 to 2.24", "C107": "H115 1.08, H114 1.09, C108 1.41, Ru106 2.21", "C108": "C107 1.41, C110 1.43, C109 1.50, Ru106 2.22", "C110": "H119 1.09, C111 1.42, C108 1.43, Ru106 2.24", "C111": "C110 1.42, C113 1.44, C112 1.50, Ru106 2.19", "C113": "H123 1.08, H124 1.09, C111 1.44, Ru106 2.21"}, "bader_charges_e": {"O56": -0.98, "H102": 0.37, "Ru106": 0.77, "C107": -0.12, "C108": -0.07, "C110": -0.1, "C111": -0.08, "C113": -0.16}, "gap_eV": {"r²SCAN+rVV10": 1.48, "HSE06-D3(BJ)": 2.4}, "dipole_e_Å": 1.86}, {"state": "intermediate 1", "is": "a minimum", "energy_eV": -1.28, "lengths_Å": {"H102–C113": 1.18, "Ru106–O56": 3.53, "O56–H102": 2.29, "Ru106–C107": 2.2, "Ru106–C108": 2.2, "Ru106–C110": 2.23, "Ru106–C111": 2.17, "Ru106–C113": 2.33}, "bonded_neighbours_Å": {"O56": "W73 1.72", "H102": "C113 1.18, Ru106 1.85", "Ru106": "H102 1.85, 10 C at 2.15 to 2.33", "C107": "H115 1.08, H114 1.08, C108 1.41, Ru106 2.20", "C108": "C107 1.41, C110 1.43, C109 1.50, Ru106 2.20", "C110": "H119 1.09, C111 1.41, C108 1.43, Ru106 2.23", "C111": "C110 1.41, C113 1.49, C112 1.50, Ru106 2.17", "C113": "H123 1.09, H124 1.09, H102 1.18, C111 1.49, Ru106 2.33"}, "bader_charges_e": {"O56": -0.92, "H102": 0.05, "Ru106": 0.81, "C107": -0.13, "C108": -0.06, "C110": -0.09, "C111": -0.09, "C113": -0.04}, "gap_eV": {"r²SCAN+rVV10": 2.31, "HSE06-D3(BJ)": 3.31}, "dipole_e_Å": 2.38, "other_bonds_since_the_reactants": "H102–Ru106 formed"}, {"state": "saddle 2", "is": "a saddle", "energy_eV": -1.01, "lengths_Å": {"H102–C113": 1.1, "Ru106–O56": 2.96, "O56–H102": 2.01, "Ru106–C107": 2.17, "Ru106–C108": 2.21, "Ru106–C110": 2.2, "Ru106–C111": 2.23, "Ru106–C113": 2.76}, "angles_deg": {"O56–H102–C113": 159, "Ru106–C113–H102": 62, "H102–O56–Ru106": 55, "C107–Ru106–O56": 94, "C108–Ru106–O56": 127, "C110–Ru106–O56": 126, "C111–Ru106–O56": 93, "C113–Ru106–O56": 65}, "imaginary_wavenumber_per_cm": 56, "bonded_neighbours_Å": {"O56": "W73 1.73", "H102": "C113 1.10", "Ru106": "9 C at 2.16 to 2.24", "C107": "H115 1.08, H114 1.09, C108 1.41, Ru106 2.17", "C108": "C107 1.41, C110 1.43, C109 1.50, Ru106 2.21", "C110": "H119 1.09, C111 1.41, C108 1.43, Ru106 2.20", "C111": "C110 1.41, C112 1.50, C113 1.51, Ru106 2.23", "C113": "H124 1.09, H123 1.09, H102 1.10, C111 1.51"}, "bader_charges_e": {"O56": -0.94, "H102": 0.09, "Ru106": 0.84, "C107": -0.15, "C108": -0.06, "C110": -0.09, "C111": -0.09, "C113": -0.02}, "gap_eV": {"r²SCAN+rVV10": 2.04, "HSE06-D3(BJ)": 3.03}, "dipole_e_Å": 2.22}, {"state": "the path's end", "is": "a minimum", "energy_eV": -1.38, "lengths_Å": {"H102–C113": 1.09, "Ru106–O56": 2.25, "O56–H102": 2.45, "Ru106–C107": 2.19, "Ru106–C108": 2.22, "Ru106–C110": 2.2, "Ru106–C111": 2.35, "Ru106–C113": 3.16}, "bonded_neighbours_Å": {"O56": "W73 1.76, Ru106 2.25", "H102": "C113 1.09", "Ru106": "9 C at 2.17 to 2.35, O56 2.25", "C107": "H115 1.08, H114 1.09, C108 1.40, Ru106 2.19", "C108": "C107 1.40, C110 1.43, C109 1.50, Ru106 2.22", "C110": "H119 1.09, C111 1.40, C108 1.43, Ru106 2.20", "C111": "C110 1.40, C113 1.50, C112 1.51, Ru106 2.35", "C113": "H123 1.08, H102 1.09, H124 1.10, C111 1.50"}, "bader_charges_e": {"O56": -0.96, "H102": 0.03, "Ru106": 0.92, "C107": -0.15, "C108": -0.07, "C110": -0.1, "C111": -0.07, "C113": 0.05}, "gap_eV": {"r²SCAN+rVV10": 1.52, "HSE06-D3(BJ)": 2.39}, "dipole_e_Å": 1.86}, {"state": "the surface after the step", "is": "a minimum", "lengths_Å": {"Ru106–O56": 2.04}, "bonded_neighbours_Å": {"O56": "W73 1.77, Ru106 2.04", "Ru106": "O56 2.04, O100 2.13, C131 2.09, C128 2.11, C126 2.11, C129 2.11, C125 2.14"}, "bader_charges_e": {"O56": -1.0, "Ru106": 0.95}, "gap_eV": {"r²SCAN+rVV10": 0.71, "HSE06-D3(BJ)": 1.49}, "band_edges_from_the_vacuum_eV": {"r²SCAN+rVV10": {"highest_filled": -5.12, "lowest_empty": -4.4}, "HSE06-D3(BJ)": {"highest_filled": -5.77, "lowest_empty": -4.28}}, "dipole_e_Å": 1.15, "other_bonds_since_the_reactants": "O100–Ru106 formed"}, {"state": "the leaving gas", "is": "a molecule of C₇H₁₂", "lengths_Å": {"H102–C113": 1.09}, "bonded_neighbours_Å": {"H102": "C113 1.09", "C107": "H115 1.08, H114 1.08, C108 1.34", "C108": "C107 1.34, C110 1.46, C109 1.50", "C110": "H119 1.09, C111 1.34, C108 1.46", "C111": "C110 1.34, C113 1.50, C112 1.50", "C113": "H123 1.09, H102 1.09, H124 1.10, C111 1.50"}, "bader_charges_e": {"H102": -0.01, "C107": -0.05, "C108": -0.01, "C110": -0.04, "C111": -0.01, "C113": 0.03}, "homo_lumo_gap_eV": {"r²SCAN+rVV10": 4.32, "HSE06-D3(BJ)": 5.13}}], "vibrations_at_its_top": {"method": "r²SCAN+rVV10, harmonic, with imaginary wavenumbers written as negative", "moving_atoms": "C14H23ORu", "zero_point_energy_less_the_reactants_eV": -0.1, "wavenumbers_per_cm": [3250, 3231, 3219, 3177, 3127, 3126, 3125, 3124, 3122, 3120, 3115, 3111, 3110, 3091, 3082, 3081, 3080, 3077, 3018, 3017, 3014, 3013, 1535, 1534, 1522, 1520, 1498, 1495, 1491, 1489, 1484, 1481, 1476, 1472, 1465, 1462, 1417, 1412, 1400, 1395, 1393, 1391, 1383, 1380, 1305, 1302, 1214, 1211, 1172, 1123, 1077, 1062, 1048, 1045, 1043, 1041, 1022, 1018, 1012, 1011, 999, 992, 988, 959, 952, 938, 924, 912, 886, 882, 878, 874, 873, 825, 802, 799, 653, 616, 591, 572, 562, 540, 487, 459, 454, 445, 440, 415, 411, 396, 375, 354, 326, 320, 301, 271, 256, 251, 246, 241, 238, 223, 217, 191, 178, 172, 165, 137, 121, 89, 73, 54, 45, 40, 22, 15, -1045]}, "positions_Å": {"the surface after the step": "O56 9.81 3.81 16.54; W73 10.12 3.67 14.81; O100 7.15 4.48 16.72; Ru106 8.86 5.06 17.84; C125 7.90 6.74 18.76; C126 8.18 5.74 19.72; C127 7.07 5.04 20.46; C128 9.50 5.18 19.85; C129 10.61 5.40 18.97; C130 11.75 4.41 19.01; C131 10.51 6.35 17.92; H132 6.85 6.89 18.54; H133 8.50 7.63 18.64; H134 6.14 5.10 19.88; H135 6.90 5.53 21.42; H136 7.30 3.99 20.65; H137 9.58 4.31 20.49; H138 12.15 4.27 18.01; H139 11.43 3.44 19.39; H140 12.55 4.79 19.64; H141 10.23 7.38 18.06; H142 11.24 6.21 17.12"}, "notes_on_the_results": {"doubts": ["Another proposed path, which might be lower, came to nothing in DFT. A self-consistent calculation didn't converge.", "At saddle 2 none of the step's own bonds is clearly forming or breaking: each is either well beyond a bond's length or little changed by the unstable mode, in which H102 moves most. So it's either a very loose saddle or that of another motion on the way, such as a group's turning. Values that rest on it are this path's, and a better path may lie lower."]}}, {"sort": "scission of one of its C–H bonds", "equation": "Ru(dmpd)₂ → C₁₄H₂₁Ru* + H*, by C–H scission", "outcome": "DFT joined no sound path from the reactants to the product. A proposed top converged to a saddle, which wasn't followed down. The product has a lower form, which a learned potential found and DFT relaxed, and the way to it wasn't calculated. The reaction energy is that form's.", "doubts": ["Some of these results are doubtful; see the notes after them."], "values": [{"quantity": "barrier, from the bound molecule to the highest saddle", "eV": {"r²SCAN+rVV10": 2.02, "HSE06-D3(BJ)": 2.02, "optB88-vdW": 2.03, "rev-vdW-DF2": 1.94}, "agreement": "The slab's 4 methods with dispersion span 0.09 eV, or 4% of r²SCAN+rVV10's value."}, {"quantity": "energy of the highest saddle, from the reactants apart", "eV": {"r²SCAN+rVV10": 0.81, "HSE06-D3(BJ)": 0.78, "optB88-vdW": 0.68, "rev-vdW-DF2": 0.91}, "agreement": "The slab's 4 methods with dispersion agree on the sign, and span 0.23 eV, or 28% of r²SCAN+rVV10's value."}, {"quantity": "reaction energy with all the products on the surface, from the reactants apart", "eV": {"r²SCAN+rVV10": 0.45, "HSE06-D3(BJ)": 0.42, "optB88-vdW": 0.33, "rev-vdW-DF2": 0.61}, "agreement": "The slab's 4 methods with dispersion agree on the sign, and span 0.28 eV, or 62% of r²SCAN+rVV10's value."}], "notes": ["HSE06-D3(BJ)'s values are less sure, since the program warned of the surface before the step, the surface after the step, the saddle and the settled product (dispersion reference change, gap may close)."], "states": [{"state": "the saddle", "lengths_Å": {"H115–O74": 1.26, "C107–W29": 2.2, "C107–H115": 1.47, "O74–W29": 1.81}, "imaginary_wavenumber_per_cm": 1371, "bonded_neighbours_Å": {"W29": "O63 1.78, O74 1.81, O26 1.84, O18 1.94, C107 2.20", "O74": "W29 1.81", "C107": "H114 1.10, C108 1.43, W29 2.20, Ru106 2.21", "H115": "none"}, "bader_charges_e": {"W29": 2.87, "O74": -1.0, "C107": -0.5, "H115": 0.41}, "gap_eV": {"r²SCAN+rVV10": 1.15, "HSE06-D3(BJ)": 2.06}, "dipole_e_Å": 1.63}, {"state": "the settled product", "bonded_neighbours_Å": {"O4": "H120 0.98, W5 1.93", "O78": "H105 1.03, C112 1.45, W41 2.09", "C112": "H122 1.09, H121 1.09, O78 1.45, C111 1.52", "H120": "O4 0.98"}, "bader_charges_e": {"O4": -1.17, "O78": -1.2, "C112": 0.46, "H120": 0.63}, "moments_muB": {"cell": 0.0, "W41": -0.59, "W49": 0.31, "W65": 0.13}, "gap_eV": {"r²SCAN+rVV10": 0.28, "HSE06-D3(BJ)": 0.56}, "dipole_e_Å": 1.0}], "notes_on_the_results": {"doubts": ["Its saddle is DFT's version of a proposed path's top, and wasn't joined to the reactants and the product, so a higher one may lie on the way.", "The single point of the surface after the step has a force of 0.11 eV/Å, where the run that made its structure had 0.02. That run had no spin, and the single point has moments."]}}], "other_sorts_that_were_searched": [{"sort": "scission of its Ru–dmpd bond", "equation": "Ru(dmpd)₂ → Ru(dmpd)* + dmpd*", "outcome": "The potential ranked it behind those above, so DFT didn't follow it."}], "rates": {"about": "Rates are by transition-state theory, from each named method's energies on r²SCAN+rVV10's structures, with a value for each temperature. The spread is the range of the methods' logarithms. rev-vdW-DF2 and optB88-vdW are close kin, so their agreement shows little. Gases are ideal, with their translation, rigid rotation, symmetry number and spin. Calculated vibrations are r²SCAN+rVV10's harmonic ones, of the whole molecule and of the surface's light atoms that it engages. A small imaginary one counts as real, and any under 50 cm⁻¹ is raised to that. Estimated vibrations come from a rule of ours, which turns a gas's rigid motions into soft vibrations and is fitted to calculated ones, so their prefactors are only typical ones. On 919 calculated states, most of them outside that fit, it misses the free energy's thermal part by 12% on average (about 13-fold in a rate at 280 °C), and by far more with bulky ligands, so it's shifted to match a like calculated state where there is one. Every site is taken to cover 0.2 nm², to match the calculated one, to ignore its neighbours and to trap each molecule that strikes it while it's empty. Desorption follows from that by detailed balance. “At once” marks a constant over kT/h, about 10¹³ s⁻¹, where this theory fails and no spread is given. A reaction's rate is how fast an unreacted site is converted for good, if that were its only reaction. A product can fall back until its by-product leaves, or until a further step uses it up, which is assumed to take a second. Only the time that a site spends unreacted is counted, so a rate can exceed that step's. The rate includes the wait for a molecule, so it can't exceed the collisions, and methods that all reach that limit may still differ on the barrier. Tunnelling, other conformers and a weakly bound molecule's free gliding are left out, so the spread isn't the whole error. These are single steps on an ideal face, and not rates of growth.", "celsius": [150, 250, 350, 450], "gas_pressure_Pa": 10, "log10_collisions_with_a_site_per_second": [4.2, 4.1, 4.1, 4.1], "the_whole_molecule": {"vibrations": "calculated", "entropy_of_adsorption_J_per_mol_K_at_250_C_and_1_bar": -191, "desorption": {"log10_prefactor_per_second_at_250_C": 17.9, "arrhenius_activation_energy_eV_at_250_C": {"r²SCAN+rVV10": 1.07, "rev-vdW-DF2": 0.88, "optB88-vdW": 1.2, "HSE06-D3(BJ)": 1.1}, "log10_rate_constant_per_second": {"r²SCAN+rVV10": [5.2, 7.6, 9.3, 10.4], "rev-vdW-DF2": [7.4, 9.4, 10.7, 11.7], "optB88-vdW": [3.5, 6.3, 8.1, 9.5], "HSE06-D3(BJ)": [4.8, 7.3, 9.0, 10.2], "spread": [3.9, 3.1, 2.6, 2.2]}}, "log10_share_of_sites_taken_if_it_did_not_react": {"r²SCAN+rVV10": [-1.0, -3.5, -5.2, -6.4], "rev-vdW-DF2": [-3.2, -5.3, -6.7, -7.6], "optB88-vdW": [-0.1, -2.2, -4.1, -5.4], "HSE06-D3(BJ)": [-0.7, -3.2, -4.9, -6.1], "spread": [3.1, 3.1, 2.6, 2.2]}}, "reactions": [{"equation": "O–H* + Ru(dmpd)₂ → O–Ru(dmpd)* + Hdmpd", "vibrations": "calculated", "over_its_transition_state_from_the_bound_molecule": {"log10_prefactor_per_second_at_250_C": 13.1, "arrhenius_activation_energy_eV_at_250_C": {"rev-vdW-DF2": 0.18, "optB88-vdW": 0.24, "HSE06-D3(BJ)": 0.16}, "log10_rate_constant_per_second": {"rev-vdW-DF2": [11.0, 11.7, 11.9], "optB88-vdW": [11.2, 11.5], "HSE06-D3(BJ)": [11.2, 11.6, 11.8, 12.0]}}, "log10_reverse_rate_constant_per_second": {"rev-vdW-DF2": [11.2, 11.5], "optB88-vdW": [8.5, 9.4, 10.6], "HSE06-D3(BJ)": [9.9, 10.6]}, "desorption_of_its_by_product": {"log10_prefactor_per_second_at_250_C": 19.9, "arrhenius_activation_energy_eV_at_250_C": {"r²SCAN+rVV10": 0.99, "rev-vdW-DF2": 0.87, "optB88-vdW": 1.0, "HSE06-D3(BJ)": 0.89}, "log10_rate_constant_per_second": {"r²SCAN+rVV10": [8.1, 10.4, 11.9, 13.0], "rev-vdW-DF2": [9.5, 11.5, 12.8, "at once"], "optB88-vdW": [8.0, 11.8, 12.9], "HSE06-D3(BJ)": [9.3, 12.7, "at once"]}}, "log10_chance_that_a_colliding_molecule_reacts_before_it_leaves": {"r²SCAN+rVV10": [0.0, 0.0, 0.0, 0.0], "rev-vdW-DF2": [0.0, 0.0, -0.1, -0.2], "optB88-vdW": [0.0, 0.0, 0.0, 0.0], "HSE06-D3(BJ)": [0.0, 0.0, 0.0, 0.0], "spread": [0.0, 0.0, 0.1, 0.2]}, "log10_rate_per_site_per_second_if_it_were_the_only_reaction": {"r²SCAN+rVV10": [4.2, 4.1, 4.1, 4.0], "rev-vdW-DF2": [4.2, 4.1, 4.0, 3.8], "optB88-vdW": [4.2, 4.1, 4.1, 4.1], "HSE06-D3(BJ)": [4.2, 4.1, 4.1, 4.1], "spread": [0.0, 0.0, 0.1, 0.3]}}, {"equation": "Ru(dmpd)₂ → C₁₄H₂₁Ru* + H*, by C–H scission", "note": "By r²SCAN+rVV10 at 150 °C its product mostly falls back, so its rate rests on the assumed further step, and would be higher if that is quicker.", "vibrations": "calculated and estimated", "over_its_transition_state_from_the_bound_molecule": {"log10_prefactor_per_second_at_250_C": 13.1, "log10_rate_constant_per_second": {"r²SCAN+rVV10": [-9.4, -5.1, -2.2, -0.1], "rev-vdW-DF2": [-8.4, -4.3, -1.5, 0.5], "optB88-vdW": [-9.5, -5.1, -2.2, -0.1], "HSE06-D3(BJ)": [-9.4, -5.1, -2.2, 0.0], "spread": [1.1, 0.8, 0.7, 0.6]}}, "log10_rate_per_site_per_second_if_it_were_the_only_reaction": {"r²SCAN+rVV10": [-19.3, -18.3, -17.6, -17.0], "rev-vdW-DF2": [-21.2, -19.8, -18.9, -18.2], "optB88-vdW": [-18.6, -17.2, -16.6, -16.2], "HSE06-D3(BJ)": [-19.0, -18.0, -17.3, -16.8], "spread": [2.6, 2.6, 2.3, 2.0]}}]}, "notes_on_the_results": {"doubts": ["D3's coefficients for W switch near these structures, by a step of about 0.13 eV for each such atom, so HSE06-D3(BJ)'s values are less sure."]}, "run_times": ["placing of the adsorbate's starts, by geometry alone: 9 s on 4 vCPUs (Intel Xeon).", "relaxations with a learned potential, and not DFT, 2 runs (142 atoms): 2 to 46 s each on one shared H100.", "anneals by molecular dynamics, and relaxations with a learned potential, and not DFT, 3 runs (123 to 142 atoms): 42 to 73 s each on one shared H100.", "search for poses with the learned potential PET-MAD-S 1.6.0 and D3 (142 atoms): 1,566 s on 16 vCPUs (AMD EPYC).", "r²SCAN+rVV10 relaxation, with the learned potential PET-MAD choosing the steps, 16 runs (105 to 142 atoms): 45 to 1,150 s each on 16 vCPUs (AMD EPYC, Intel Xeon).", "r²SCAN+rVV10 single point, with a search for lower electronic states, 16 runs (105 to 142 atoms): 90 to 980 s each on 16 vCPUs (AMD EPYC, Intel Xeon).", "r²SCAN+rVV10 relaxation of a molecule in the DFT code, with the learned potential PET-MAD choosing the steps (37 atoms): 74 s on 16 vCPUs (AMD EPYC).", "r²SCAN+rVV10 single point of a molecule in the DFT code, with a search for lower electronic states (37 atoms): 79 s on 16 vCPUs (AMD EPYC).", "search for the step's paths with the learned potential PET-MAD and D3(BJ), 3 runs (142 atoms): 5,628 to 11,591 s each on 32 vCPUs (AMD EPYC).", "first guesses at the step's saddles with the learned potential PET-MAD and D3(BJ), 3 runs (142 atoms): 411 to 469 s each on 16 vCPUs (AMD EPYC, Intel Xeon).", "searches for saddles and their ends with a learned potential, and not DFT, 9 runs (142 atoms): 27 to 762 s each on one shared H100.", "turning groups about their bonds, with no energies, 3 runs: 2 to 4 s each on 4 vCPUs (AMD EPYC).", "checks of the proposed structures with the learned potential PET-MAD and D3(BJ), 3 runs (142 atoms): 412 to 631 s each on 8 vCPUs (AMD EPYC).", "r²SCAN+rVV10 search for saddles and their ends in the DFT code, with the learned potential PET-MAD choosing the steps, 2 runs (142 atoms): 2,675 to 7,876 s each on 32 vCPUs (AMD EPYC).", "r²SCAN+rVV10 relaxation of a molecule in the DFT code, with the learned potential PET-MAD choosing the steps (19 atoms): 64 s on 8 vCPUs (Intel Xeon).", "r²SCAN+rVV10 single point of a molecule in the DFT code, with a search for lower electronic states (19 atoms): 82 s on 8 vCPUs (Intel Xeon).", "rev-vdW-DF2 single point of a molecule in the DFT code, with a search for lower electronic states (37 atoms): 30 s on 16 vCPUs (AMD EPYC).", "optB88-vdW single point of a molecule in the DFT code, with a search for lower electronic states (37 atoms): 22 s on 16 vCPUs (AMD EPYC).", "HSE06-D3(BJ) single point of a molecule in the DFT code, with a search for lower electronic states (37 atoms): 9 s on one H200.", "rev-vdW-DF2 single point of a molecule in the DFT code, with a search for lower electronic states (19 atoms): 45 s on 8 vCPUs (Intel Xeon).", "optB88-vdW single point of a molecule in the DFT code, with a search for lower electronic states (19 atoms): 45 s on 8 vCPUs (Intel Xeon).", "HSE06-D3(BJ) single point of a molecule in the DFT code, with a search for lower electronic states (19 atoms): 71 s on 8 vCPUs (Intel Xeon).", "rev-vdW-DF2 single point, with a search for lower electronic states, 5 runs (105 to 142 atoms): 54 to 190 s each on 16 vCPUs (AMD EPYC, Intel Xeon).", "optB88-vdW single point, with a search for lower electronic states, 5 runs (105 to 142 atoms): 63 to 250 s each on 16 vCPUs (AMD EPYC, Intel Xeon).", "HSE06-D3(BJ) single point, with a search for lower electronic states (105 atoms): 20 s on one H200.", "rev-vdW-DF2 single points on 6 structures in the DFT code, with a search for lower electronic states (142 atoms): 853 s on 16 vCPUs (AMD EPYC).", "optB88-vdW single points on 6 structures in the DFT code, with a search for lower electronic states (142 atoms): 768 s on 16 vCPUs (Intel Xeon).", "HSE06-D3(BJ) single points on 6 structures in the DFT code, with a search for lower electronic states (142 atoms): 3,596 s on 16 vCPUs (AMD EPYC).", "search for the lowest product with the learned potential PET-MAD and D3(BJ) (142 atoms): 821 s on 16 vCPUs (AMD EPYC).", "r²SCAN+rVV10 search near a path's top in the DFT code, with the learned potential PET-MAD choosing the steps, 2 runs (142 atoms): 481 to 2,244 s each on 16 vCPUs (AMD EPYC, Intel Xeon).", "HSE06-D3(BJ) single point, with a search for lower electronic states, 4 runs (142 atoms): 455 to 914 s each on 16 vCPUs (AMD EPYC).", "r²SCAN+rVV10 force constants by finite differences in the DFT code, 22 runs (37 to 142 atoms): 143 to 2,371 s each on 16 vCPUs (AMD EPYC, Intel Xeon).", "r²SCAN+rVV10 force constants by finite differences in the DFT code (19 atoms): 793 s on 8 vCPUs (Intel Xeon)."]}